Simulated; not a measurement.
{"material": "amorphous SiO₂/largely crystalline HfO₂ with an oxide layer of Ca, at 3.6×10¹⁴ cations/cm²", "family": "thinner and thicker dipole layers between amorphous silica and largely crystalline hafnia", "design": {"dopant": "Ca", "codopant": null, "share": 50, "cations": 4}, "added_cations_1e14_per_cm2": {"Ca": 3.63}, "method": "Learned potentials made this structure. NEP89 quenched the two films, and PET-MAD relaxed them, and then, with every mass set to 25 u, melted the middle of the stack at 5000 K, held it at 3200 K for 4.5 ps, cooled it to 1400 K in 9 ps and then to 100 K, and relaxed it. r²SCAN at 500 eV (PAW, Γ point, dipole correction) then relaxed it for up to 12 steps, towards 0.12 eV/Å. Atoms tagged 0 stayed where the potentials put them, and those tagged 2 moved as one body. The undoped stacks' and crystalline oxides' values were calculated beforehand in the DFT code, with the same PAW files. A threshold shift is the vacuum step of a blank, which is the same stack with a layer of HfO₂, less this stack's. The blank's layer has as many cations as this one. What HSE06 adds to the blank is taken from a blank with eight. No cell was tested for whether bonds still join the silica to the hafnia.", "check_against_measurements": "At this dose the method failed its check. With La, Al and Y, mean shifts from the blank were 0.165 V off, where predicting no shift gives 0.166, though the three came out in the measured order. From the stack with no layer, which wasn't the check's zero, they were 0.05 V off. The measured values were interpolated or scaled from other doses, and the other elements and quantities are unchecked at this one. No measured shift was compared for Ca.", "limits": "There is no silicon channel, gate metal or fixed charge, and the layer was put at the interface by hand. The potentials have no explicit long-range electrostatics. PET-MAD's energies favour large dipoles more than r²SCAN's do, so it probably exaggerates differences between layers. The slab's free faces can set its gap. The melt's height is fixed by an assumed volume for each oxide, which the added thickness mostly repeats.", "note": "This is one small glass. Its step scatters from glass to glass by 0.6 to 1.2 V, depending on the layer, so only the mean of many is a prediction. A state's shares are as the DFT code divides it among the atoms, and another division would give other shares.", "zero_of_the_shifts": "The blank only adds HfO₂ to HfO₂, which should shift nothing, yet its vacuum step lies 0.21 ± 0.05 V from that of the stack with no layer, for an unknown cause. So the zero of these shifts is unsure by about that much, and those from the blank were mostly more negative than the measured ones.", "threshold_shift_of_all_cells_V": {"mean": -0.455, "standard_error": 0.08, "cells": 128, "mean_from_the_stack_with_no_layer": -0.241}, "r2SCAN": {"vacuum_step_hafnia_less_silica_eV": 0.181, "slab_gap_eV": 3.83, "highest_filled_state_shares": {"O": 0.95, "Si": 0.02, "Hf": 0.02, "Ca": 0.01}, "lowest_empty_state_shares": {"O": 0.67, "Si": 0.26, "Hf": 0.01, "Ca": 0.07}, "threshold_shift_V": -1.51, "largest_force_left_eV_per_angstrom": 0.214, "dopants": {"Ca": {"effective_coordination_number": 4.16, "oxygen_bond_angstrom": 2.262, "share_of_its_oxygens_on_Si": 0.72, "share_of_its_oxygens_on_Hf": 0.5}}, "Si_O_Si_bridges": 43, "oxygens_on_one_Si": 10, "O_O_bonds": 0}, "structure_from_the_learned_potentials": {"cell_angstrom": [10.5, 10.5, 28.0], "elements": "O Si O O Si O O O Si O O O Si Si O O Si O O Si Si Si O O O O O O O Si Si O O Si O Si Si O Si O O O O O O O Si O O Si O Si O Si O Si O O O Si O O O Si O O Si Si O O O O O O Hf O O Hf O Hf O Hf O O Hf O O O O O O Hf O O Hf Hf O O Hf O Hf O O O O O O Hf Hf Hf O Hf O Hf Hf O Hf O O O O Hf O O O Hf Hf O O Hf O O O Hf O O Hf O O O Hf O O O Ca Ca O Ca O O Ca O", "tags": "11101001111001111000000001101101110011010000100011111010011010010000101122212222121121212211212111112211211111222112112211221221122212111222122111111111", "positions_angstrom": [[1.358, 9.44, 11.919], [0.935, 0.596, 11.935], [6.011, 6.179, 9.397], [5.727, 4.44, 7.585], [5.139, 9.292, 15.157], [9.86, 3.636, 6.185], [4.069, 10.345, 7.923], [7.712, 7.973, 10.956], [3.888, 3.982, 13.433], [6.884, 3.771, 9.91], [6.315, 8.209, 14.895], [3.89, 1.062, 5.581], [5.192, 7.603, 6.369], [8.371, 1.073, 12.845], [0.962, 5.076, 10.643], [3.178, 5.772, 9.353], [1.606, 6.094, 9.567], [2.062, 2.992, 5.934], [9.553, 6.292, 6.343], [6.739, 4.906, 8.742], [4.602, 10.347, 6.378], [10.162, 10.208, 6.811], [0.714, 2.523, 8.121], [4.682, 3.587, 5.497], [3.867, 2.398, 7.84], [10.062, 0.858, 12.746], [4.413, 2.38, 13.267], [0.279, 1.008, 6.013], [8.777, 2.083, 9.286], [8.471, 8.644, 9.597], [3.622, 2.554, 6.22], [1.217, 7.583, 10.262], [4.646, 10.126, 13.751], [8.702, 8.912, 11.928], [6.201, 0.14, 6.546], [4.479, 6.776, 9.213], [0.856, 7.872, 11.848], [0.698, 1.295, 10.489], [4.22, 1.172, 8.865], [3.369, 0.872, 10.132], [7.399, 4.626, 5.609], [4.439, 8.884, 5.671], [8.222, 4.952, 8.056], [5.248, 6.187, 5.574], [5.906, 1.436, 9.309], [1.017, 6.368, 8.05], [5.783, 4.693, 5.992], [9.318, 7.638, 8.678], [9.856, 7.942, 12.524], [1.178, 5.033, 12.329], [5.535, 10.331, 16.418], [3.684, 0.993, 13.606], [1.574, 6.688, 12.668], [8.778, 4.847, 6.509], [7.614, 1.636, 11.489], [7.301, 9.563, 7.048], [8.658, 9.953, 6.27], [2.512, 4.16, 12.57], [3.1, 0.926, 15.131], [10.303, 7.266, 7.434], [8.048, 1.914, 14.13], [10.142, 0.188, 8.365], [4.367, 7.405, 7.739], [7.243, 2.167, 9.979], [7.586, 9.566, 8.651], [0.325, 8.695, 6.78], [10.347, 1.604, 9.132], [0.586, 2.57, 6.506], [10.405, 4.578, 13.126], [6.732, 8.081, 6.646], [9.382, 9.592, 10.588], [4.316, 7.898, 10.321], [8.706, 9.513, 20.489], [5.207, 6.79, 20.688], [1.708, 8.264, 22.074], [6.965, 2.884, 18.592], [3.449, 1.868, 22.498], [10.454, 0.428, 20.968], [5.2, 4.261, 20.491], [10.454, 5.677, 20.975], [7.465, 5.866, 14.564], [5.209, 8.263, 22.078], [3.547, 8.148, 18.384], [10.4, 2.916, 18.726], [6.955, 0.426, 20.975], [4.974, 5.033, 13.025], [6.953, 1.866, 22.503], [8.686, 0.176, 16.945], [10.457, 9.559, 22.441], [1.705, 6.79, 20.686], [6.725, 8.224, 17.998], [8.666, 4.087, 18.384], [1.704, 1.54, 20.682], [2.271, 0.983, 12.765], [8.701, 3.013, 22.079], [1.672, 9.376, 18.344], [3.421, 0.123, 18.795], [8.879, 7.886, 16.638], [7.032, 1.514, 17.095], [7.014, 5.396, 18.823], [1.701, 3.012, 22.075], [6.96, 9.56, 22.451], [1.668, 5.454, 16.945], [8.866, 5.36, 16.781], [3.457, 7.12, 22.498], [3.872, 8.374, 15.65], [3.497, 5.505, 18.809], [5.332, 4.247, 18.298], [10.378, 1.437, 17.306], [3.358, 6.68, 17.068], [10.454, 1.865, 22.499], [3.455, 5.677, 20.973], [8.706, 6.79, 20.687], [3.426, 2.532, 16.252], [1.649, 4.025, 18.389], [8.704, 1.543, 20.686], [10.446, 6.711, 17.293], [1.56, 7.897, 16.728], [3.459, 9.562, 22.449], [10.458, 7.117, 22.502], [8.717, 2.684, 16.758], [8.555, 9.183, 18.263], [5.212, 9.51, 20.493], [5.205, 1.539, 20.689], [3.498, 3.116, 18.216], [8.708, 8.264, 22.076], [6.954, 5.675, 20.976], [10.431, 5.435, 18.875], [10.391, 8.181, 18.667], [3.454, 0.426, 20.972], [6.945, 4.308, 22.452], [1.711, 9.511, 20.488], [1.199, 10.48, 16.74], [5.201, 3.014, 22.077], [6.84, 0.225, 18.774], [10.496, 0.206, 18.904], [5.122, 9.48, 18.388], [8.696, 4.262, 20.494], [6.959, 7.116, 22.503], [1.702, 4.261, 20.492], [7.163, 6.738, 16.249], [10.447, 4.308, 22.448], [3.45, 4.311, 22.449], [1.427, 2.706, 16.745], [8.81, 4.041, 14.576], [6.226, 6.702, 12.914], [5.458, 2.759, 16.617], [2.815, 9.319, 9.782], [5.254, 5.819, 16.832], [3.433, 4.029, 15.021], [1.901, 9.351, 15.019], [7.966, 9.935, 12.897]]}, "structure_after_r2SCAN": {"cell_angstrom": [10.5, 10.5, 28.0], "elements": "O Si O O Si O O O Si O O O Si Si O O Si O O Si Si Si O O O O O O O Si Si O O Si O Si Si O Si O O O O O O O Si O O Si O Si O Si O Si O O O Si O O O Si O O Si Si O O O O O O Hf O O Hf O Hf O Hf O O Hf O O O O O O Hf O O Hf Hf O O Hf O Hf O O O O O O Hf Hf Hf O Hf O Hf Hf O Hf O O O O Hf O O O Hf Hf O O Hf O O O Hf O O Hf O O O Hf O O O Ca Ca O Ca O O Ca O", "tags": "11101001111001111000000001101101110011010000100011111010011010010000101122212222121121212211212111112211211111222112112211221221122212111222122111111111", "positions_angstrom": [[1.218, 9.474, 12.032], [0.801, 0.666, 11.93], [6.018, 6.192, 9.368], [5.727, 4.44, 7.585], [5.177, 9.673, 14.537], [9.86, 3.636, 6.185], [4.069, 10.345, 7.923], [7.644, 8.026, 10.919], [3.801, 4.127, 12.846], [6.872, 3.767, 9.889], [6.283, 8.538, 14.32], [3.89, 1.062, 5.581], [5.192, 7.603, 6.369], [8.253, 1.134, 12.828], [0.744, 5.176, 10.476], [3.15, 5.83, 9.385], [1.58, 6.172, 9.553], [2.062, 2.992, 5.934], [9.553, 6.292, 6.343], [6.739, 4.906, 8.742], [4.602, 10.347, 6.378], [10.162, 10.208, 6.811], [0.714, 2.523, 8.121], [4.682, 3.587, 5.497], [3.867, 2.398, 7.84], [9.96, 1.03, 12.756], [4.408, 2.595, 12.526], [0.279, 1.008, 6.013], [8.768, 2.077, 9.26], [8.476, 8.654, 9.592], [3.622, 2.554, 6.22], [1.235, 7.679, 10.265], [4.723, 10.389, 13.055], [8.63, 8.913, 11.933], [6.201, 0.14, 6.546], [4.479, 6.776, 9.213], [0.759, 7.88, 11.849], [0.668, 1.292, 10.466], [4.22, 1.172, 8.865], [3.401, 0.897, 10.158], [7.399, 4.626, 5.609], [4.439, 8.884, 5.671], [8.222, 4.952, 8.056], [5.248, 6.187, 5.574], [5.903, 1.43, 9.262], [1.017, 6.368, 8.05], [5.783, 4.693, 5.992], [9.318, 7.638, 8.678], [9.757, 7.905, 12.508], [1.009, 5.022, 12.129], [5.624, 10.753, 15.717], [3.775, 1.249, 13.082], [1.455, 6.631, 12.579], [8.778, 4.847, 6.509], [7.569, 1.656, 11.444], [7.301, 9.563, 7.048], [8.658, 9.953, 6.27], [2.313, 4.101, 12.176], [3.43, 1.22, 14.666], [10.303, 7.266, 7.434], [7.714, 1.976, 14.052], [10.142, 0.188, 8.365], [4.367, 7.405, 7.739], [7.229, 2.172, 9.936], [7.586, 9.566, 8.651], [0.325, 8.695, 6.78], [10.347, 1.604, 9.132], [0.586, 2.57, 6.506], [10.221, 4.539, 12.856], [6.732, 8.081, 6.646], [9.38, 9.58, 10.607], [4.406, 7.896, 10.35], [8.655, 10.192, 19.785], [5.156, 7.469, 19.984], [1.657, 8.943, 21.37], [6.976, 3.487, 17.874], [3.398, 2.548, 21.794], [10.403, 1.107, 20.264], [5.149, 4.94, 19.787], [10.403, 6.356, 20.27], [7.14, 6.157, 14.064], [5.158, 8.943, 21.374], [3.476, 8.794, 17.727], [10.375, 3.546, 18.063], [6.904, 1.105, 20.271], [4.705, 5.254, 12.256], [6.902, 2.545, 21.799], [8.724, 0.696, 16.32], [10.406, 10.238, 21.737], [1.654, 7.469, 19.982], [6.618, 8.763, 17.403], [8.648, 4.663, 17.702], [1.653, 2.219, 19.978], [2.182, 1.082, 12.614], [8.65, 3.692, 21.375], [1.614, 9.992, 17.674], [3.391, 0.819, 18.005], [8.74, 8.404, 16.01], [7.058, 2.015, 16.309], [6.995, 6.037, 17.996], [1.65, 3.691, 21.371], [6.909, 10.239, 21.747], [1.619, 6.048, 16.204], [8.866, 5.884, 16.058], [3.406, 7.799, 21.794], [3.868, 8.816, 15.015], [3.36, 6.148, 18.155], [5.307, 4.745, 17.624], [10.372, 2.045, 16.654], [3.287, 7.256, 16.446], [10.402, 2.544, 21.795], [3.404, 6.356, 20.269], [8.655, 7.47, 19.983], [3.392, 2.816, 15.838], [1.616, 4.672, 17.7], [8.653, 2.222, 19.981], [10.381, 7.318, 16.587], [1.504, 8.502, 16.09], [3.408, 10.241, 21.745], [10.407, 7.797, 21.798], [8.726, 3.24, 16.096], [8.453, 9.729, 17.612], [5.161, 10.19, 19.789], [5.154, 2.218, 19.985], [3.467, 3.737, 17.671], [8.657, 8.943, 21.371], [6.903, 6.354, 20.272], [10.391, 6.085, 18.174], [10.321, 8.812, 17.962], [3.403, 1.105, 20.268], [6.894, 4.987, 21.748], [1.66, 10.19, 19.784], [1.209, 11.116, 16.052], [5.15, 3.693, 21.373], [6.801, 0.818, 18.06], [10.528, 0.856, 18.234], [5.076, 10.078, 17.709], [8.644, 4.942, 19.79], [6.908, 7.795, 21.799], [1.65, 4.94, 19.788], [7.07, 7.134, 15.752], [10.396, 4.987, 21.744], [3.399, 4.99, 21.745], [1.437, 3.284, 16.132], [8.478, 4.423, 14.114], [5.827, 7.018, 12.441], [5.404, 3.2, 16.051], [2.885, 9.342, 9.943], [5.109, 6.297, 16.188], [3.496, 4.162, 14.44], [1.962, 9.889, 14.453], [7.964, 9.998, 12.87]]}, "run_times": ["melt and quench of 2 cells with the learned potential PET-MAD, 64 runs (152 atoms): 1,801 to 5,402 s each on 4 vCPUs (AMD EPYC, Intel Xeon).", "r²SCAN relaxation, 128 runs (152 atoms): 85 to 883 s each on 16 vCPUs (AMD EPYC, Intel Xeon).", "HSE06 single point, 4 runs (152 atoms): 352 to 643 s each on 16 vCPUs (AMD EPYC, Intel Xeon)."]}